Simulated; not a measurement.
{"formula": "AgTiSnS4", "space_group": "Imma", "property": "phonon spectrum", "method": {"name": "harmonic phonons by finite displacements in r²SCAN", "program": "Our DFT code for the forces and phonopy 4.13 for the dynamical matrices, with our own scripts for the force constants, their interpolation and the sums", "known_error": "In our tests of r²SCAN, 11 of 136 crystals with a measured structure had an imaginary mode, and in 7 crystals whose lowest mode was at 20i to 73i cm⁻¹, VASP's lay within 9 cm⁻¹ of it. Those tests had phonopy's usual interpolation, and not this one, which hasn't been tested against measurement. It's least sure for the softest sound waves, which it can make too stiff or too soft, above all in layers, chains or molecules."}, "notes": ["The force constants are from frozen waves at 5 distinct wavevectors, on a superlattice that is at least 14 Å across.", "The electrons are smeared by 0.15 eV, which weakens any anomaly that comes from the Fermi surface.", "The zone's boundary is listed only where a wave doubles the cell.", "The k-points can move a metal's low modes far: in our tests a denser mesh raised one by half in one metal, and made a large imaginary one real in another.", "The spectrum is that of this magnetic state, and weak moments that the real metal lacks could hide an instability.", "A negative frequency is an imaginary one.", "Wavevectors q are in the reciprocal axes of the conventional cell.", "The values leave out spin–orbit coupling."], "caution": "Some of these results are doubtful; see the notes after them.", "values": {"has_imaginary_modes": true, "most_imaginary_frequency_cm-1": -229, "most_imaginary_at": "q = (0, 0, 1)", "highest_frequency_cm-1": 358, "optical_frequencies_at_gamma_cm-1": [61, 63, 67, 71, 72, 75, 80, 83, 85, 99, 110, 158, 163, 166, 180, 189, 198, 201, 205, 207, 214, 215, 218, 218, 221, 232, 241, 251, 251, 252, 284, 299, 301, 317, 324, 329, 334, 353, 356], "frequencies_at_zone_boundary_cm-1": {"q = (0, 0, 1)": [-229, -69, 48, 51, 59, 69, 77, 80, 80, 82, 92, 106, 110, 111, 115, 150, 153, 158, 177, 183, 186, 188, 202, 206, 217, 218, 225, 229, 234, 235, 247, 255, 264, 278, 305, 307, 310, 323, 324, 329, 335, 346], "q = (0, 1/2, 1/2)": [-167, 37, 38, 54, 59, 70, 77, 80, 81, 85, 92, 99, 108, 113, 128, 156, 160, 167, 186, 190, 199, 200, 208, 208, 217, 218, 222, 224, 229, 246, 250, 254, 255, 264, 303, 310, 312, 316, 318, 336, 349, 355], "q = (1/2, 0, 1/2)": [38, 46, 59, 61, 64, 65, 74, 75, 82, 83, 90, 132, 135, 136, 147, 151, 158, 178, 182, 189, 196, 205, 211, 218, 220, 225, 230, 231, 234, 237, 248, 251, 268, 279, 300, 305, 316, 316, 322, 338, 345, 349], "q = (1/2, 1/2, 0)": [52, 52, 55, 55, 70, 70, 84, 84, 86, 86, 107, 107, 136, 136, 142, 142, 168, 168, 189, 189, 202, 202, 214, 214, 222, 222, 233, 233, 241, 241, 247, 247, 272, 272, 304, 304, 316, 316, 332, 332, 340, 340]}, "dispersion_cm-1": {"(ζ, 0, 0)": {"ζ = 0": [0, 0, 0, 61, 63, 67, 71, 72, 75, 80, 83, 85, 99, 110, 159, 163, 166, 180, 189, 198, 201, 205, 207, 214, 215, 217, 218, 221, 232, 241, 251, 251, 252, 284, 299, 301, 317, 324, 329, 334, 353, 356], "ζ = 1/2*": [38, 52, 56, 59, 67, 71, 72, 74, 77, 82, 96, 118, 121, 134, 143, 147, 157, 179, 186, 190, 198, 207, 212, 218, 220, 224, 228, 233, 237, 238, 245, 259, 272, 276, 299, 309, 312, 318, 327, 330, 345, 348], "ζ = 1": [-229, -69, 48, 51, 59, 69, 77, 80, 80, 82, 92, 106, 110, 111, 115, 150, 153, 158, 177, 183, 186, 188, 202, 206, 217, 218, 225, 229, 234, 235, 247, 255, 264, 278, 305, 307, 310, 323, 324, 329, 335, 346]}, "(0, ζ, 0)": {"ζ = 0": [0, 0, 0, 61, 63, 67, 71, 72, 75, 80, 83, 85, 99, 110, 159, 163, 166, 180, 189, 198, 201, 205, 207, 214, 215, 217, 218, 221, 232, 241, 251, 251, 252, 284, 299, 301, 317, 324, 329, 334, 353, 356], "ζ = 1/2*": [-98, 38, 52, 59, 64, 75, 76, 79, 80, 87, 87, 91, 100, 104, 117, 135, 158, 163, 188, 192, 194, 195, 200, 209, 215, 216, 220, 226, 233, 243, 248, 256, 265, 267, 303, 307, 312, 317, 323, 340, 341, 355], "ζ = 1": [-229, -69, 48, 51, 59, 69, 77, 80, 80, 82, 92, 106, 110, 111, 115, 150, 153, 158, 177, 183, 186, 188, 202, 206, 217, 218, 225, 229, 234, 235, 247, 255, 264, 278, 305, 307, 310, 323, 324, 329, 335, 346]}, "(0, 0, ζ)": {"ζ = 0": [0, 0, 0, 61, 63, 67, 71, 72, 75, 80, 83, 85, 99, 110, 159, 163, 166, 180, 189, 198, 201, 205, 207, 214, 215, 217, 218, 221, 232, 241, 251, 251, 252, 284, 299, 301, 317, 324, 329, 334, 353, 356], "ζ = 1/2*": [-90, 25, 38, 54, 62, 71, 71, 73, 77, 83, 83, 89, 97, 109, 118, 133, 161, 172, 174, 183, 197, 201, 201, 211, 214, 219, 224, 225, 226, 246, 249, 250, 262, 275, 302, 310, 312, 323, 326, 330, 345, 353], "ζ = 1": [-229, -69, 48, 51, 59, 69, 77, 80, 80, 82, 92, 106, 110, 111, 115, 150, 153, 158, 177, 183, 186, 188, 202, 206, 217, 218, 225, 229, 234, 235, 247, 255, 264, 278, 305, 307, 310, 323, 324, 329, 335, 346]}}, "density_of_states": {"bin_width_cm-1": 20, "percent_of_modes": [0, 2, 7, 9, 8, 4, 4, 3, 4, 7, 11, 9, 7, 4, 0, 9, 6, 4], "percent_imaginary": 1.3}, "mean_frequency_cm-1": null, "zero_point_energy_meV_per_atom": null, "vibrational_entropy_J_per_K_mol_atoms": null, "isochoric_heat_capacity_J_per_K_mol_atoms": null}, "structure": {"cell": {"a": 7.266, "b": 7.645, "c": 10.758}, "sites": [["Ag", "4e", 0, 0.25, 0.637], ["Ti", "4c", 0.25, 0.25, 0.25], ["Sn", "4a", 0, 0, 0], ["S", "8h", 0, 0.0282, 0.2425], ["S", "8i", 0.2473, 0.25, 0.0242]], "relaxed_in": "r²SCAN", "starting_structure": "a calculated one, made by putting other elements into a structure from the Materials Project or the Crystallography Open Database and relaxing it with the learned potential PET-OMat"}, "ground_state": {"method": "r²SCAN", "program": "our DFT code", "energy_above_hull_meV_per_atom": 0, "magnetic_order": "antiferromagnetic"}, "notes_on_the_results": {"notes": ["For the interpolation, each force constant is shared among its pair's periodic images, with weights that fall as the seventh power of their distance, and the shares are then adjusted to meet Born and Huang's conditions of rotational invariance and zero stress. That leaves the modes at the superlattice's own wavevectors as they were calculated.", "The imaginary modes weren't calculated again with more k-points, although too few can make one where the bands are steep.", "There are imaginary modes at 2 of the 5 wavevectors that were calculated. The lowest calculated mode is 229i cm⁻¹ at the zone-boundary point q = (0, 0, 1). It has 66% of its kinetic energy on S and 34% on Ti. So in r²SCAN the crystal would distort at 0 K, but that functional can invent such a mode in a magnetic metal. In our test it gave a stable ferromagnet (hcp Co) a mode of about 250i cm⁻¹ in two codes, where PBEsol has a real one at 266 cm⁻¹.", "The sums over the modes don't count as values, since they need every mode to be real. With every imaginary mode, which is 1.3% of all, taken as a real one of the same size, the sums over the zone give a mean frequency of 188 cm⁻¹, a zero-point energy of 35.0 meV per atom, and at 298 K an entropy of 32.4 and a heat capacity of 23.0 J/(K·mol of atoms). The lowest gap in the spectrum runs from 284 to 296 cm⁻¹.", "It's calculated as a metal, without LO–TO splitting, so if the real crystal has a gap, the top of each band of modes may be too low.", "The forces are those of its calculated antiferromagnetic order at 0 K.", "The dispersion's lines are in the reciprocal axes of the conventional cell, and run from Γ up to the wave that doubles the primitive cell. A point with * is interpolated, which is least sure for the lowest branches, and can make a real mode imaginary, or an imaginary one real.", "The remaining notes are on the crystal's structure and ground state.", "Only some starts reach its moments, and DFT often gives such a metal moments that the real one lacks, so this one's may not be real."]}, "run_times": {"this_property": ["Our DFT code, r²SCAN single point, 65 runs (spin-polarised): from 43 s (28 atoms, 64 k-points) to 4.5 min (56 atoms, 32 k-points) on 16 vCPUs (AMD EPYC), summing to 2.9 h.", "phonopy, phonon spectrum and thermal properties from given force constants (14 atoms): 2 s on 4 vCPUs (AMD EPYC).", "phonopy, phonon spectrum and thermal properties from given force constants (14 atoms): 4 s on 1 vCPU (Intel Xeon).", "phonopy, phonon density of states from given force constants (14 atoms): 1 s on 1 vCPU (Intel Xeon).", "phonopy, phonon dispersion from given force constants (14 atoms): 1 s on 1 vCPU (Intel Xeon).", "Together these used 46 vCPU-hours."]}}